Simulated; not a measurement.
{"formula": "Ca2As2O7", "space_group": "C2/m", "property": "surface energy and band edges", "of": {"face": "(0 1 0)", "termination": "Ca, with 2 O at 0.41 Å beneath it as cut"}, "method": {"name": "r²SCAN on a slab, with HSE06 for the band edges that are marked so", "program": "dft", "known_error": "In our tests on ten faces, ionisation energies were on average 0.4 eV off in HSE06 and 0.8 in r²SCAN, and up to 1.1 and 1.7 too low (MgO), and seven faces' affinities 0.3 and 0.4 eV off on average, and up to 0.9 and 1.2; the surface energy is untested."}, "notes": ["The band edges are the crystal's own, and leave out the face's states in the gap.", "The cut breaks 11.8 Ca–O (2.32 Å) bonds per nm², for the two new faces together.", "The slab is bare and stoichiometric. A learned potential (PET-OMat) chose its cut and starting positions, from which r²SCAN relaxed it, with its middle held. A reconstruction may have been missed.", "The remaining notes are on the crystal's structure and ground state.", "A real form can lie above another if it is made at high pressure or temperature. DFT can also misrank two forms, as r²SCAN puts rutile above anatase, and hcp Co above bcc.", "The gap in r²SCAN is typically 20 to 30% too narrow, by our tests."], "caution": "The crystal's structure or ground state is in some doubt; see the notes after the results.", "values": {"surface_energy_J_per_m2": 0.81, "ionisation_energy_eV": 6.25, "electron_affinity_eV": 1.78, "ionisation_energy_hse06_eV": 7.12, "electron_affinity_hse06_eV": 1.41, "gap_at_face_eV": 4.21, "filled_surface_states_above_valence_top_eV": 0.26, "tensile_surface_stress_averaged_over_directions_N_per_m": 0.3, "outer_atoms_move_out_from_slab_middle_A": {"Ca": -0.22}}, "structure": {"cell": {"a": 7.064, "b": 9.321, "c": 4.909, "beta": 101.5}, "sites": [["Ca", "4g", 0, 0.3067, 0], ["As", "4i", 0.226, 0, 0.4092], ["O", "2c", 0, 0, 0.5], ["O", "4i", 0.381, 0, 0.7135], ["O", "8j", 0.2341, 0.1494, 0.2237]], "relaxed_in": "r²SCAN", "starting_structure": "a calculated one from the Materials Project", "slab": {"atoms": 55, "thickness_A": 23.3, "surface_cell": {"a": 4.91, "b": 7.06, "gamma": 78.5}}}, "ground_state": {"method": "r²SCAN", "program": "dft", "energy_above_hull_meV_per_atom": 9, "magnetic_order": "none"}, "notes_on_the_results": {"notes": ["The remaining notes are on the crystal's structure and ground state.", "The crystal lies 9 meV per atom above another structure of this formula, one built by analogy with a form of Ca₂V₂O₇, in space group P-1."]}, "run_times": {"this_property": ["The learned potential PET-OMat, first guess at the structure, which DFT may not use (11 atoms): 9 s on 4 vCPUs (Intel Xeon).", "The learned potential PET-OMat, screening and relaxations of candidate slabs, 3 runs (at most 128 atoms): from 1.7 min (1 face) to 19 min (14 faces) on 16 vCPUs (AMD EPYC), summing to 23 min.", "r²SCAN relaxation in a fixed cell, 2 runs (cell with vacuum): 9 s (22 atoms, 12 k-points, 5 steps) and 31 s (66 atoms, 6 k-points, 6 steps) on 16 vCPUs.", "r²SCAN relaxation in a fixed cell (33 atoms, 12 k-points, cell with vacuum, 7 steps): 39 s on 4 vCPUs (AMD EPYC 9R45).", "r²SCAN single point, 3 runs: from 7 s (11 atoms, 100 k-points) to 33 s (22 atoms, 20 k-points, cell with vacuum) on 4 vCPUs, summing to 47 s.", "r²SCAN single point, 2 runs (cell with vacuum): 11 s (33 atoms, 20 k-points) and 17 s (66 atoms, 9 k-points) on 16 vCPUs.", "r²SCAN single point with band energies, 3 runs (cell with vacuum): from 37 s (33 atoms, 20 k-points, bands at 38 k-points) to 1.9 min (110 atoms, 9 k-points, bands at 14 k-points) on 16 vCPUs (AMD EPYC), summing to 3.2 min.", "r²SCAN single point with band energies (11 atoms, 36 k-points, bands at 1 k-point): 9 s on 4 vCPUs (AMD EPYC).", "HSE06 single point (11 atoms, 36 k-points): 6 s on 16 vCPUs (AMD EPYC).", "r²SCAN single point, 4 runs: from 8 s (11 atoms, 90 k-points) to 28 s (33 atoms, 15 k-points, cell with vacuum) on 4 vCPUs (AMD EPYC), summing to 72 s.", "r²SCAN single point, 3 runs (cell with vacuum): from 21 s (66 atoms, 4 k-points) to 41 s (110 atoms, 9 k-points) on 16 vCPUs (AMD EPYC), summing to 83 s.", "HSE06 single point, 3 runs (cell with vacuum): from 24 s (33 atoms, 6 k-points) to 67 s (66 atoms, 4 k-points) on 16 vCPUs (AMD EPYC), summing to 2.0 min.", "r²SCAN relaxation in a fixed cell, 3 runs (cell with vacuum): from 15 s (33 atoms, 12 k-points, 6 steps) to 81 s (110 atoms, 6 k-points, 7 steps) on 16 vCPUs (AMD EPYC), summing to 2.0 min.", "r²SCAN single point with band energies (11 atoms, 54 k-points, bands at 1 k-point): 4 s on 4 vCPUs (Intel Xeon 6975P-C).", "Together these used 8.8 vCPU-hours.", "These runs were for 3 cuts of its faces together."]}}